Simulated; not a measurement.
{"formula": "Ti12NbSn3", "space_group": "Pmmm", "property": "Mössbauer parameters", "of": {"nucleus": "119Sn"}, "method": {"name": "r²SCAN", "program": "dft", "known_error": "In our tests its isomer shifts missed 27 measured ones by 0.12 mm/s on average, and its splittings were typically a quarter off, and too large for tin(II)."}, "notes": ["The parameters are for atoms at rest. Velocities are for the γ ray of 23.87 keV. The splitting has the sign of eQVzz, for the excited level's tabulated quadrupole moment Q of −132 mb (Stone, IAEA, INDC(NDS)-0833, 2021). A site's number counts its element's sites in the structure's order.", "The hyperfine field rests on the calculated magnetic order, leaves out its orbital and dipolar parts, and isn't given as a value. At Sb in Pd₂MnSb it was 15% too large (Phys. Rev. C 13, OSTI 7362589).", "The isomer shift is against CaSnO₃ or SnO₂, from the density at the nucleus by a straight line that is fitted to the measured shifts of 27 sites. How well it ranks similar crystals hasn't been tested.", "Spin–orbit coupling is left out, which can move the gradients at and beside Sn. In our tests it moved some heavy elements' by next to nothing, and Bi's in Bi₂Se₃ by over half.", "The gradients are those of the magnetic state, whose order, uneven filling of the orbitals or slight distortion can give a site a gradient or an asymmetry that the structure's symmetry forbids.", "The remaining notes are on the crystal's structure and ground state.", "r²SCAN can give a metal moments that are too large, or that the real one lacks, and can choose the wrong order."], "caution": "The crystal's structure or ground state is in some doubt; see the notes after the results.", "structure": {"cell": {"a": 5.246, "b": 5.28, "c": 10.382}, "sites": [["Ti", "2i", 0.2529, 0, 0], ["Ti", "2j", 0.2519, 0, 0.5], ["Ti", "2r", 0, 0.5, 0.1249], ["Ti", "2r", 0, 0.5, 0.3794], ["Ti", "4v", 0.5, 0.2498, 0.2411], ["Nb", "1f", 0.5, 0.5, 0], ["Sn", "1h", 0.5, 0.5, 0.5], ["Sn", "2q", 0, 0, 0.252]], "relaxed_in": "r²SCAN", "starting_structure": "a calculated one from the Alexandria database"}, "values": {"sites": {"Sn1": {"isomer_shift_mm_per_s": 1.5, "quadrupole_splitting_mm_per_s": 0.27, "Vzz_1e21_V_per_m2": -3.06, "asymmetry": 0.55, "Vzz_axis": "along a", "contact_hyperfine_field_T": null}, "Sn2": {"isomer_shift_mm_per_s": 1.53, "quadrupole_splitting_mm_per_s": -0.19, "Vzz_1e21_V_per_m2": 2.07, "asymmetry": 0.75, "Vzz_axis": "along b", "contact_hyperfine_field_T": null}}, "mean_isomer_shift_mm_per_s": 1.52}, "ground_state": {"method": "r²SCAN", "program": "dft", "energy_above_hull_meV_per_atom": 30, "magnetic_order": "ferrimagnetic", "kind_of_order_is_decided_in_this_method": false}, "notes_on_the_results": {"notes": ["At Sn1 the calculation gives a contact hyperfine field of −27.4 T, counted as positive along the crystal's net spin moment.", "At Sn2 the calculation gives a contact hyperfine field of −18.3 T, counted as positive along the crystal's net spin moment.", "By Löwdin's projections, Sn1's valence shell holds 1.37 s and 3.51 p electrons, of which the p orbital along the axis of Vzz holds 1.17 electrons, and the two across it 1.17 each on average; Sn2's valence shell holds 1.37 s and 3.49 p electrons, of which the p orbital along the axis of Vzz holds 1.16 electrons, and the two across it 1.17 each on average. These counts move charge from anions to cations, so they compare only between sites with like neighbours, and to about 0.03 electron. In our tests an imbalance of under 0.2 electron followed the gradient poorly. In a few test crystals an s electron was worth about +3.6 mm/s of shift, and a p electron −0.4.", "The remaining notes are on the crystal's structure and ground state.", "The magnetic order is undecided, since the lowest states are too close to rank with confidence."]}, "run_times": {"this_property": ["r²SCAN single point with electric field gradients, 2 runs (16 atoms, spin-polarised): 46 s (294 k-points) and 92 s (648 k-points) on 16 vCPUs (AMD EPYC).", "r²SCAN single point (16 atoms, 320 k-points, spin-polarised): 68 s on 16 vCPUs (AMD EPYC).", "Together these used 55 vCPU-minutes."]}}